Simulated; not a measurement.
{"formula": "CsKTe5", "space_group": "Cm", "property": "electric field gradients and quadrupole couplings", "method": {"name": "r²SCAN+rVV10", "program": "dft", "known_error": "In our tests on 74 crystals, 83 quadrupole couplings of various elements lay typically 10% from the measured ones, and within 25% four times in five, though small ones can be far off."}, "notes": ["The gradients are for atoms at rest. Vzz is the tensor's principal value of largest size. A coupling is the size of eQVzz/h, for the isotope's tabulated quadrupole moment Q (Stone, IAEA, INDC(NDS)-0833, 2021). A site's number counts its element's sites in the structure's order.", "Spin–orbit coupling is left out, which can move the gradients at and beside Te. In our tests it moved some heavy elements' by next to nothing, and Bi's in Bi₂Se₃ by over half.", "The remaining notes are on the crystal's structure and ground state.", "Without spin–orbit coupling, a narrow gap in r²SCAN+rVV10 of a compound of Sb, Te, Hg or Tl can be too wide as well as too narrow."], "caution": "Some of these results are doubtful; see the notes after them.", "values": {"sites": {"Cs": {"Vzz_1e21_V_per_m2": -4.45, "asymmetry": 0.24, "isotope": "133Cs", "quadrupole_coupling_size_MHz": 0.369, "highest_NQR_line_MHz": 0.079}, "K": {"Vzz_1e21_V_per_m2": -0.72, "asymmetry": 0.21, "Vzz_axis": "at 36° to its shortest bond (to Te)", "isotope": "39K", "quadrupole_coupling_size_MHz": 1.05, "highest_NQR_line_MHz": 0.527}, "Te1": {"Vzz_1e21_V_per_m2": -91.5, "asymmetry": 0.04}, "Te2": {"Vzz_1e21_V_per_m2": 61.1, "asymmetry": 0.96}, "Te3": {"Vzz_1e21_V_per_m2": 63.6, "asymmetry": 0.95}}}, "structure": {"cell": {"a": 11.777, "b": 9.157, "c": 5.759, "beta": 117.2}, "sites": [["Cs", "2a", 0, 0, 0], ["K", "2a", 0.3658, 0, 0.7135], ["Te", "2a", 0.6833, 0, 0.358], ["Te", "4b", 0.092, 0.2643, 0.6028], ["Te", "4b", 0.2776, 0.2567, 0.1234]], "relaxed_in": "r²SCAN+rVV10", "starting_structure": "a calculated one from the Open Quantum Materials Database"}, "ground_state": {"method": "r²SCAN+rVV10", "program": "dft", "energy_above_hull_meV_per_atom": 12, "magnetic_order": "none"}, "notes_on_the_results": {"notes": ["Where the asymmetry is near 1, Vzz's sign and axis say little."]}, "run_times": {"this_property": ["r²SCAN+rVV10 single point with electric field gradients (7 atoms, 147 k-points): 51 s on 4 vCPUs (Intel Xeon)."]}}